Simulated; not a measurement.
{"formula": "CsLuUS5", "space_group": "Cmcm", "property": "Bader charges", "method": {"name": "r²SCAN+rVV10, with Bader's analysis of the density", "program": "our DFT code", "known_error": "In our tests on over 100 crystals, our DFT code's and VASP's mean charges of an element differed by 0.01 e in the median, and by about 0.3 e at most, in perchlorates, where our DFT code's match a calculation with all the electrons."}, "notes": ["Sites are numbered by element in the order of the structure's list, and are given only where an element's atoms differ by 0.05 e or more.", "A Bader charge is not an oxidation state: in a salt it's usually smaller, and in an alloy it also counts how the atoms share the space.", "Our own script averages the atoms' charges, and gives any maximum of the density on a bond between two like atoms of a non-metal or metalloid to those atoms.", "The values leave out spin–orbit coupling.", "The remaining notes are on the crystal's structure and ground state.", "A partly filled 5f shell has several states in r²SCAN, and a calculation can end in one that is up to 0.1 eV per atom above the lowest, with another gap and another ranking of the magnetic orders.", "The ground state's moments on uranium are the spins alone, without the orbital moments that spin–orbit coupling brings. The real moments on uranium, and their order, may be quite different, or they may vanish.", "r²SCAN puts the filled 5f levels of uranium too high and the empty ones too low, so the real gap may be much wider than r²SCAN's.", "r²SCAN+rVV10 can choose the wrong magnetic order, or give one to a crystal that really has none."], "caution": "The crystal's structure or ground state is in some doubt; see the notes after the results.", "structure": {"cell": {"a": 3.942, "b": 20.894, "c": 10.369}, "sites": [["Cs", "4c", 0, 0.1615, 0.25], ["Lu", "4a", 0, 0, 0], ["U", "4c", 0, 0.3816, 0.25], ["S", "4c", 0, 0.9755, 0.25], ["S", "8f", 0, 0.2003, 0.6494], ["S", "8f", 0, 0.4137, 0.5118]], "relaxed_in": "r²SCAN+rVV10", "starting_structure": "a calculated one, made by putting other elements into a structure from the Materials Project or the Crystallography Open Database and relaxing it with the learned potential PET-OMat"}, "values": {"mean_charges_e": {"Cs": 0.82, "Lu": 1.98, "U": 2.1, "S": -0.98}, "charges_of_unlike_sites_e": {"S1": -1.24, "S2": -0.57, "S3": -1.26}, "mean_basin_volumes_Å3": {"Cs": 35.7, "Lu": 13.6, "U": 18.6, "S": 29.1}}, "ground_state": {"method": "r²SCAN+rVV10", "program": "our DFT code", "energy_above_hull_meV_per_atom": 0, "magnetic_order": "antiferromagnetic"}, "notes_on_the_results": {"notes": ["The remaining notes are on the crystal's structure and ground state.", "The ground state's band edges weren't searched for again with spin–orbit coupling, so its gap with that may be too wide."]}, "run_times": {"this_property": ["Our DFT code, r²SCAN+rVV10 single point with Bader charges, with its SCF unconverged (32 atoms, 80 k-points, spin-polarised): 11 min on 16 vCPUs (AMD EPYC).", "Our DFT code, r²SCAN+rVV10 single point with Bader charges (32 atoms, 80 k-points, spin-polarised): 20 min on 32 vCPUs (Intel Xeon).", "Together these used 13 vCPU-hours."]}}